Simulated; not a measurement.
{"reaction": "[ZnHEt]2 → 2 ZnHEt", "what": "Splitting the dimer of ethylhydridozinc, in the gas", "ligands": {"Et": "ethyl"}, "about": "Each species is calculated as one uncharged molecule in vacuum, in its lowest form found, whatever its form in a real solid, liquid or vapour. Molecules are chosen to fill series, and some have never been made.", "series": ["Splitting the dimer of ZnEtZ, in the gas", "Splitting the dimer of ZnHZ, in the gas"], "method": {"program": "The DFT code, in Gaussian basis sets, with all electrons and scalar relativity (X2C).", "structures": "Shapes, conformers and spins were searched with the learned potential OrbMol-v2. The lowest few of each spin were then relaxed in PBE0-D3(BJ), which also gave the harmonic vibrations. That used x2c-TZVPPall on C and H, and the energies' basis on other atoms.", "energies": "Single points on those structures, each with a search for lower electronic states, in x2c-TZVPPall (quadruple zeta from K on) with added diffuse functions, and with no counterpoise correction. Open shells are unrestricted, and so is a singlet where that lowers it. Each species has the spin that is lowest in ωB97M-V, which is the main method. ωB97M(2) is a double hybrid.", "CCSD(T)": "On restricted Hartree–Fock orbitals, in x2c-TZVPPall, plus MP2's change on going to x2c-QZVPPall with added diffuse functions. Hf to Hg instead have cc-pwCVTZ-PP and cc-pwCVQZ-PP, with core potentials. The valence is correlated, with any shells just under it, and the rest is frozen. It isn't extrapolated to a complete basis.", "thermal_terms": "An ideal gas at 1 bar, of rigid rotors with PBE0-D3(BJ)'s unscaled harmonic vibrations. The entropy of modes under about 100 cm⁻¹ is damped by Grimme's formula. Only one conformer counts, so entropies and free energies of floppy molecules are rough. All the methods share these terms, and the spin–orbit shift.", "charges_and_bond_orders": "Intrinsic charges and spin populations come from the DFT code's own form of intrinsic atomic orbitals, and bond orders are Wiberg–Mayer indices in similar orbitals.", "spin_orbit_coupling": "Only degenerate radicals' first-order lowering is counted, from their PBE0 orbitals, or for a free atom from the DFT code's built-in PBE atom."}, "check_against_measurements": "This reaction counts as unchecked, as the check had too few cases like it. On 20 measured enthalpies of splitting dimers (halides of Li, Na, K, Al, Ga, In, Sn and Fe, and Al2Me6), ωB97M-V is off by a mean of 5 kJ/mol (3.1%), and passes the marks that were set beforehand.", "check_of_the_search": "Of 139 random reactions that were searched again, with 2.5 times the effort and other random starts, 0 of 263 species and 2 of 32 saddles came out over 4 kJ/mol lower. The largest fall in a barrier was 41 kJ/mol (13%). The reaction enthalpies moved by a mean of 0.1 kJ/mol (0.04%). That leaves out 1 whose repeat hadn't ended.", "products_less_reactants": {"enthalpy_at_298_K_kJ_per_mol": {"ωB97M-V": 38.2, "PBE0-D3(BJ)": 46.2, "r²SCAN-D4": 51.1, "ωB97M(2)": 45.4, "CCSD(T)": 48.7}, "agreement": "The 5 values agree on its sign. They span 13 kJ/mol, or 34% of ωB97M-V's.", "its_parts_kJ_per_mol": {"ωB97M-V electronic energy": 43.0, "spin–orbit shift": 0.0, "PBE0-D3(BJ) zero-point energy": -2.9, "heating to 298 K": -2.0}, "PBE0-D3(BJ)_entropy_at_298_K_J_per_mol_K": 156, "ωB97M-V_Gibbs_energy_at_1_bar_kJ_per_mol": {"298 K": -8, "500 K": -45, "700 K": -81}, "D3(BJ)_dispersion's_part_of_PBE0's_value_kJ_per_mol": 7.3}, "ceilings_on_the_rate": {"method": "A rough ceiling, as no path was searched: the equilibrium constant, times the rate at which the two products would rejoin if every collision of hard spheres 5 Å across did so, and at most kT/h. A barrier to rejoining, a change of spin or the need to line up makes the real rate lower, perhaps by powers of ten. It's the forward rate alone, in the high-pressure limit, so a small molecule at a reactor's pressure can be far slower, and a surface far faster. The rates aren't checked against measurements, and an error of 10 kJ/mol changes one 8-fold at 300 °C. The methods share their entropies, whose error can be tenfold too, and isn't in the spread.", "200 °C": {"log10_of_the_rate_per_s": {"ωB97M-V": 13.0, "PBE0-D3(BJ)": 12.9, "r²SCAN-D4": 12.4, "ωB97M(2)": 13.0, "CCSD(T)": 12.7}, "spread_across_methods_in_powers_of_ten": 0.6, "at the cap that kT/h sets": ["ωB97M-V", "ωB97M(2)"]}, "300 °C": "In every method it's at the cap that kT/h sets, 10^13.1 per s, so the energies don't limit it.", "400 °C": "In every method it's at the cap that kT/h sets, 10^13.1 per s, so the energies don't limit it."}, "species": [{"species": "[ZnHEt]2", "name": "ethylhydridozinc dimer", "formula": "C4H12Zn2", "spin": "singlet", "starts_relaxed": {"by the learned potential": 64, "by DFT, until clearly higher": 4}, "in_PBE0-D3(BJ)": {"bonds_to_the_centre": [{"ligand": "H", "count": 2, "binds": "bridging", "distances_Å": {"Zn–H": [1.731, 1.761]}, "sum_of_those_bonds'_orders": 0.41, "ligand's_intrinsic_charge_e": -0.65}, {"ligand": "Et", "count": 2, "distances_Å": {"Zn–C": 1.944}, "bond_order": 0.58, "relaxed_force_constant_N_per_m": 217, "ligand's_intrinsic_charge_e": -0.54}], "angles_degrees": {"C–Zn–H": [132, 137], "H–Zn–H": [91]}, "distance_between_the_centres_Å": 2.441, "bond_order_between_the_centres": 0.05, "centre's_charge_e": {"intrinsic": 1.19, "Bader": 0.8}, "dipole_moment_D": 0.04, "highest_filled_level_eV": -6.87, "orbital_gap_eV": 5.37, "zero_point_energy_kJ_per_mol": 373.8, "entropy_at_298_K_J_per_mol_K": 439, "strongest_harmonic_infrared_bands_[cm⁻¹,km/mol]": [[682, 103], [1096, 974], [1201, 214], [1227, 226], [3026, 126]], "atoms_Å": "Zn 0.000 0.000 0.000; H -0.230 -0.250 1.697; C -0.038 -0.292 -2.928; C -0.157 -1.065 -1.618; H 0.923 0.220 -3.013; H -0.132 -0.949 -3.799; H -0.812 0.473 -3.020; H -1.112 -1.597 -1.573; H 0.611 -1.845 -1.566; Zn 0.235 1.427 1.966; H 0.465 1.676 0.270; C -0.139 1.839 4.857; C 0.398 2.490 3.586; H 0.362 0.893 5.072; H -0.002 2.483 5.732; H -1.207 1.622 4.783; H -0.100 3.448 3.405; H 1.460 2.733 3.702"}}, {"species": "ZnHEt", "name": "ethylhydridozinc", "formula": "C2H6Zn", "spin": "singlet", "starts_relaxed": {"by the learned potential": 24, "by DFT, until clearly higher": 1}, "in_PBE0-D3(BJ)": {"bonds_to_the_centre": [{"ligand": "H", "count": 1, "distances_Å": {"Zn–H": 1.529}, "bond_order": 0.54, "relaxed_force_constant_N_per_m": 216, "ligand's_intrinsic_charge_e": -0.52}, {"ligand": "Et", "count": 1, "distances_Å": {"Zn–C": 1.939}, "bond_order": 0.51, "relaxed_force_constant_N_per_m": 220, "ligand's_intrinsic_charge_e": -0.57}], "angles_degrees": {"C–Zn–H": [180]}, "centre's_charge_e": {"intrinsic": 1.08, "Bader": 0.76}, "dipole_moment_D": 0.6, "highest_filled_level_eV": -7.08, "orbital_gap_eV": 6.6, "zero_point_energy_kJ_per_mol": 185.5, "entropy_at_298_K_J_per_mol_K": 297, "strongest_harmonic_infrared_bands_[cm⁻¹,km/mol]": [[472, 50], [646, 55], [1926, 260], [3028, 72], [3106, 40]], "atoms_Å": "Zn 0.000 0.000 0.000; H -0.446 -0.540 -1.359; C 0.529 -0.326 2.872; C 0.563 0.684 1.725; H -0.475 -0.725 3.036; H 1.184 -1.180 2.685; H 0.851 0.121 3.818; H 1.575 1.088 1.614; H -0.069 1.546 1.967"}}], "notes_on_the_results": {"remarks": ["The dimer is bridged by 2 H."]}, "run_times": ["search over shapes, conformers and spins, with the learned potential OrbMol-v2, 2 runs (9 to 18 atoms): 31 to 309 s each on 4 vCPUs (AMD EPYC).", "PBE0-D3(BJ) relaxations and vibrations, in the DFT code (18 atoms): 358 s on 8 vCPUs (AMD EPYC).", "single points in four functionals, with PBE0's charges and bond orders, in the DFT code (18 atoms): 110 s on 8 vCPUs (AMD EPYC).", "PBE0-D3(BJ) relaxations and vibrations, in the DFT code (9 atoms): 32 s on 4 vCPUs (AMD EPYC).", "single points in four functionals, with PBE0's charges and bond orders, in the DFT code (9 atoms): 50 s on 4 vCPUs (AMD EPYC).", "CCSD(T) in a triple-zeta basis, and MP2 in a quadruple-zeta one, in the DFT code (18 atoms): 553 s on 16 vCPUs (AMD EPYC).", "CCSD(T) in a triple-zeta basis, and MP2 in a quadruple-zeta one, in the DFT code (9 atoms): 20 s on 8 vCPUs (AMD EPYC)."]}